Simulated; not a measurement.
{"material": "amorphous Cu₇₀Zr₁₈Si₁₂", "nominal_atomic_percent": {"Cu": 70.0, "Si": 12.0, "Zr": 18.0}, "how_its_cells_were_made": "The learned potential PET-MAD-S 1.6 cooled 6 melts of about 100 atoms (starting temperature 1800 to 2200 K) at 20 to 24 K/ps, with its pressure corrected to DFT's, to 45% of their starting temperature, and then to 300 K in a few ps. VASP, in r²SCAN at one k-point, without spin, then relaxed each glass's atoms and volume at 0 K. So fast a quench leaves more disorder than a real glass has, and the composition may really crystallise or unmix.", "cell": "Number 3 of 6. One cell's values scatter about the glass's.", "atoms_in_the_cell": {"Cu": 70, "Si": 12, "Zr": 18}, "structure": {"method": "A learned potential's quench, relaxed in r²SCAN by VASP.", "cubic_cell_side_angstrom": 11.129, "positions_angstrom": {"Cu": [[3.45, 1.43, 4.16], [8.32, 7.79, 8.31], [2.83, 7.0, 1.1], [4.63, 1.84, 2.12], [5.96, 8.38, 3.86], [7.35, 9.96, 7.79], [0.18, 1.34, 3.08], [6.5, 7.82, 6.57], [6.34, 10.05, 5.59], [9.42, 2.14, 0.86], [11.0, 3.68, 4.5], [0.45, 10.0, 6.35], [4.41, 10.93, 0.5], [2.66, 9.48, 1.51], [8.1, 0.25, 0.02], [10.5, 0.43, 7.77], [1.77, 0.81, 7.07], [0.18, 5.74, 5.89], [0.96, 5.72, 3.42], [1.08, 10.25, 8.92], [0.66, 8.86, 10.95], [1.58, 4.82, 0.75], [4.07, 10.97, 5.95], [4.67, 10.52, 3.25], [9.28, 9.45, 6.5], [6.03, 0.82, 7.28], [9.82, 5.65, 8.06], [3.09, 7.13, 7.43], [9.11, 7.01, 6.17], [10.15, 10.31, 4.15], [7.59, 3.1, 10.71], [5.3, 6.89, 0.04], [1.14, 8.05, 2.78], [10.95, 6.52, 1.19], [0.95, 1.68, 9.36], [10.72, 3.93, 2.03], [6.58, 3.26, 2.01], [5.52, 3.95, 5.99], [4.95, 6.27, 5.06], [9.31, 9.26, 0.32], [4.17, 8.56, 5.61], [3.93, 4.74, 1.42], [2.45, 0.74, 2.04], [9.29, 11.11, 2.04], [9.04, 4.56, 5.82], [1.58, 2.24, 5.24], [9.95, 7.23, 10.11], [8.47, 7.04, 1.04], [3.29, 5.85, 3.41], [7.22, 5.52, 7.19], [3.87, 2.17, 6.52], [0.39, 10.33, 1.81], [7.7, 10.79, 3.81], [9.57, 9.69, 9.08], [1.24, 5.24, 8.19], [2.06, 7.3, 5.11], [4.67, 3.85, 3.71], [10.87, 8.1, 4.87], [7.38, 9.22, 1.93], [6.75, 0.74, 1.9], [10.71, 1.07, 5.45], [5.01, 9.48, 7.78], [3.61, 8.19, 3.3], [5.58, 7.38, 8.78], [7.11, 4.22, 4.25], [8.44, 3.75, 8.42], [8.37, 8.49, 4.27], [8.36, 0.59, 6.02], [10.55, 0.21, 10.63], [0.72, 2.05, 0.72]], "Si": [[1.15, 6.62, 10.28], [2.56, 3.08, 8.34], [4.91, 5.68, 7.4], [7.63, 2.8, 6.45], [2.61, 9.48, 7.26], [7.26, 6.47, 4.85], [5.94, 1.21, 10.56], [9.96, 8.53, 2.45], [8.54, 4.59, 1.26], [5.0, 8.75, 1.46], [5.61, 4.35, 11.12], [1.95, 11.12, 10.97]], "Zr": [[1.94, 10.31, 4.31], [5.96, 1.56, 4.65], [2.77, 4.64, 5.96], [10.6, 4.21, 10.33], [3.5, 5.45, 9.71], [6.19, 6.02, 2.39], [10.88, 3.09, 7.23], [3.84, 0.47, 8.85], [8.84, 2.31, 3.61], [6.6, 9.34, 10.35], [3.31, 8.65, 9.94], [5.53, 3.25, 8.59], [3.33, 2.55, 11.01], [8.28, 1.18, 8.78], [2.09, 3.33, 2.87], [7.55, 5.81, 9.92], [0.35, 7.75, 7.76], [9.5, 5.91, 3.51]]}}, "density": {"method": "The volume that VASP's r²SCAN gave after the learned potential's quench.", "known_error": "Against 31 measured amorphous metals it was 3% high on average, and its root-mean-square error in a change was 9%.", "g_per_cm3": 7.74}, "resistivity": {"method": "Calculated by the Kubo–Greenwood formula, in r²SCAN without spin, by our plane-wave PAW DFT code, at 500 eV on a shifted 3×3×3 mesh. The formula's delta function is broadened to a half-width of 0.1 eV at 1/e of its height. The conductivity is averaged over the axes. The structure is VASP's relaxed one, with no thermal motion, so the temperature enters only by the Fermi function. Spin–orbit coupling, localisation beyond the cell, and a real sample's impurities, voids and surfaces are left out.", "known_error": "It narrowly missed our bar on 93 measured amorphous metals with under 40% of Mn, Fe and Co. It was about 10% low on average, and the root-mean-square error of the logarithm was 26% (32% among films), against 53% for one constant. By a split made afterwards, the 71 that are based on transition metals give 21% against 28%, with 83% of clearly different pairs in the right order, where our bar is 85%. All ten that measure over 300 µΩ cm came out at 0.4 to 0.7 of that. Only one of the 93 held nitrogen, and none was a boride or phosphide of an early transition metal.", "at_300_k_microohm_cm": 159.0, "at_other_broadenings_microohm_cm": {"0.05 eV": 178.0, "0.2 eV": 148.0, "0.4 eV": 149.0}, "notes_on_the_results": {"cautions": ["Among the checked alloys that were calculated at 100 to 200 µΩ cm, one constant did as well as this method (22%), so a small difference from another such alloy may not be real."]}}, "density_of_states": {"method": "Our sums over the same levels, in r²SCAN without spin, by our plane-wave PAW DFT code, each broadened by exp(−x²/s²) with s = 0.15 eV, and counting both spins.", "known_error": "It wasn't checked against measurements. A measured Sommerfeld coefficient is larger than the bare one, by the electrons' coupling to vibrations and spins.", "at_the_fermi_level_per_ev_and_atom": 0.44}, "run_times": ["r²SCAN ground state and Kubo–Greenwood sums in our DFT code (100 atoms): 288 s on 16 vCPUs (AMD EPYC)."]}